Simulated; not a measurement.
{"formula": "La3Pt2Al4", "space_group": "C2/m", "property": "electric field gradients and quadrupole couplings", "method": {"name": "r²SCAN", "program": "dft", "known_error": "These runs use's own PAW data, which differ from the ground state's."}, "notes": ["The gradients are for atoms at rest. Vzz is the tensor's principal value of largest size. A coupling is the size of eQVzz/h, for the isotope's tabulated quadrupole moment Q (Stone, IAEA, INDC(NDS)-0833, 2021). A site's number counts its element's sites in the structure's order.", "Spin–orbit coupling is left out, which can move the gradients at and beside Pt. In our tests it moved some heavy elements' by next to nothing, and Bi's in Bi₂Se₃ by over half.", "We haven't compared a gradient at Pt with measurement, so the known error doesn't cover it."], "values": {"sites": {"La1": {"Vzz_1e21_V_per_m2": 6.12, "asymmetry": 0.27, "isotope": "139La", "quadrupole_coupling_size_MHz": 30.5, "highest_NQR_line_MHz": 6.48}, "La2": {"Vzz_1e21_V_per_m2": 14.2, "asymmetry": 0.38, "isotope": "139La", "quadrupole_coupling_size_MHz": 70.6, "highest_NQR_line_MHz": 14.9}, "Pt": {"Vzz_1e21_V_per_m2": -15.7, "asymmetry": 0.69, "Vzz_axis": "towards a neighbouring Al"}, "Al1": {"Vzz_1e21_V_per_m2": 2.45, "asymmetry": 0.54, "isotope": "27Al", "quadrupole_coupling_size_MHz": 8.68, "highest_NQR_line_MHz": 2.48}, "Al2": {"Vzz_1e21_V_per_m2": -1.33, "asymmetry": 0.62, "isotope": "27Al", "quadrupole_coupling_size_MHz": 4.71, "highest_NQR_line_MHz": 1.33}}}, "structure": {"cell": {"a": 11.499, "b": 4.339, "c": 9.168, "beta": 111.02}, "sites": [["La", "2a", 0, 0, 0], ["La", "4i", 0.4018, 0, 0.3161], ["Pt", "4i", 0.3359, 0, 0.7], ["Al", "4i", 0.1578, 0, 0.4337], ["Al", "4i", 0.2703, 0, 0.9318]], "relaxed_in": "r²SCAN", "starting_structure": "a calculated one from the Alexandria database"}, "ground_state": {"method": "r²SCAN", "program": "dft", "energy_above_hull_meV_per_atom": 60, "magnetic_order": "none"}, "notes_on_the_results": {"notes": ["By Löwdin's projections in the DFT code, Pt's d orbitals hold 9.02 electrons, and dxy + dx²−y² − (dxz + dyz)/2 − dz² is +0.05, with z along the axis of Vzz. These counts move charge from anions to cations, so they compare only between sites with like neighbours, and to about 0.03 electron. A positive imbalance makes Vzz more positive, but uneven p orbitals, which aren't counted, often outweigh it.", "The gradient at Pt is what is left of large parts that cancel.", "At La1, La2, Al1 and Al2, a coarser mesh of k-points may change the gradient by up to a quarter, or by 0.04 × 10²¹ V/m² where it is small."]}, "run_times": {"this_property": ["r²SCAN single point with electric field gradients (9 atoms, 1,920 k-points): 87 s on 16 vCPUs (Intel Xeon).", "r²SCAN single point with electric field gradients on a coarser k-mesh as a check (9 atoms, 972 k-points): 79 s on 4 vCPUs (Intel Xeon).", "r²SCAN single point (9 atoms, 480 k-points): 12 s on 16 vCPUs (AMD EPYC).", "Together these used 32 vCPU-minutes."]}}